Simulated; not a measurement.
{"formula": "BaLaAsO", "space_group": "Pmc2_1", "property": "orbital make-up of the electronic states", "method": {"name": "r²SCAN+rVV10, with Löwdin's projections of the states", "program": "our DFT code", "known_error": "In our tests on 61 crystals, our DFT code and VASP agreed within 0.05 eV on a centre and 1 point on a share nine times in ten, but another choice of orbitals often changes a share by 10 to 60% of itself, and typically moves a centre by 0.1 eV, or by 0.3 for an early metal's d and 0.7 for a metal's p."}, "notes": ["Our DFT code projects the states on free atoms' orbitals, made orthogonal by Löwdin's method, and our own script averages over energy, so counts and shares are approximate.", "A shell's centre is the mean energy of the middle 80% of its filled states, over all its element's atoms, and its marks are the means around their 10% and 90% points. Its count includes its share of the bonds, so a formally empty shell has one too.", "What a shell has below the lowest energy that is counted, as in the 2s bands of N, O and F, is left out, so its count can be short.", "Energies are from the valence-band top, and states are counted down to −12 eV, or −17 for Ba 5p and As 4s. A shell may have gaps between its marks, so its centre is a mean and needn't be a level. Weight in a distant band can pull a mark far out, and the centre too.", "The shares of the highest filled and the lowest empty state are means over any states that are degenerate with them. Those within 0.3 eV can differ, since a flatter band nearby can outweigh that state.", "The rest of the states lies in shells that aren't named, such as most elements' outer s, or in no orbital, as between the atoms. Most metals' empty p shells aren't projected on, so their neighbours' counts and shares take in part of that weight.", "The empty d shell of Ba is projected on for the shares, and not for the counts.", "The d shells of Ba and La are wide enough to take in part of the neighbours' states, so their weight in the filled states can be too high.", "The f shell of La is empty in the free atom, so its count is mixed in from other states, and its weight in the filled states depends much on the projection.", "r²SCAN puts the empty f levels of La too low, so their share of the lowest empty states can be too high.", "These states are calculated without spin–orbit coupling, which would split Ba 5p."], "caution": "The crystal's structure or ground state is in some doubt; see the notes after the results.", "values": {"filled_shells": {"Ba 5p": {"electrons_per_atom": 5.9, "centre_eV": -13.09, "lower_mark_eV": -13.5, "upper_mark_eV": -12.4}, "La 5d": {"electrons_per_atom": 1.6, "centre_eV": -2.45, "lower_mark_eV": -6.8, "upper_mark_eV": -0.9}, "La 4f": {"electrons_per_atom": 0.2, "centre_eV": -2.03, "lower_mark_eV": -3.7, "upper_mark_eV": -0.5}, "As 4s": {"electrons_per_atom": 1.7, "centre_eV": -9.18, "lower_mark_eV": -9.7, "upper_mark_eV": -9.0}, "As 4p": {"electrons_per_atom": 4.3, "centre_eV": -1.16, "lower_mark_eV": -1.9, "upper_mark_eV": -0.5}, "O 2p": {"electrons_per_atom": 4.9, "centre_eV": -3.38, "lower_mark_eV": -4.1, "upper_mark_eV": -2.6}}, "shares_within_0.3_eV_of_the_valence_band_top_percent": {"As 4p": 78, "La 4f": 7, "La 5d": 7, "Ba 5d": 3, "O 2p": 1, "the rest": 4}, "shares_within_0.3_eV_of_the_conduction_band_bottom_percent": {"La 5d": 75, "Ba 5d": 8, "As 4p": 6, "La 4f": 3, "O 2p": 1, "As 4s": 1, "the rest": 6}, "shares_of_the_highest_filled_state_percent": {"As 4p": 85, "La 4f": 10, "La 5d": 1, "Ba 5d": 1, "the rest": 3}, "shares_of_the_lowest_empty_state_percent": {"La 5d": 78, "Ba 5d": 10, "As 4p": 2, "La 4f": 1, "As 4s": 1, "O 2p": 1, "the rest": 7}}, "structure": {"cell": {"a": 4.553, "b": 7.284, "c": 7.125}, "sites": [["Ba", "2a", 0, 0.1362, 0], ["La", "2b", 0.5, 0.4733, 0.3065], ["As", "2a", 0, 0.314, 0.5569], ["O", "2b", 0.5, 0.2901, 0.0389]], "relaxed_in": "r²SCAN+rVV10", "starting_structure": "a calculated one from the Open Quantum Materials Database"}, "ground_state": {"method": "r²SCAN+rVV10", "program": "our DFT code", "energy_above_hull_meV_per_atom": 129, "magnetic_order": "none"}, "notes_on_the_results": {"notes": ["The highest energy at which Ba 5p holds most of the states is −12.37 eV, and the next band begins 2.70 eV above that.", "The remaining notes are on the crystal's structure and ground state.", "At its size, the gap in r²SCAN+rVV10 is typically 20 to 40% too narrow, by our tests, and can be under half the real one."]}, "run_times": {"this_property": ["Our DFT code, r²SCAN+rVV10 single point with density of states, 2 runs (8 atoms, 112 k-points, 768-point k-mesh for the density of states): 32 to 35 s each on 16 vCPUs (AMD EPYC).", "Of these, the runs added for the analysis of the shells (methods run: r²SCAN+rVV10) used 8.5 vCPU-minutes.", "Of these, the runs added for the analysis of the band edges (methods run: r²SCAN+rVV10) used 9.3 vCPU-minutes.", "A calculation may also rest on runs that weren't added for it."]}}